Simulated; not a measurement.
{"formula": "CuRe2(NH3)4O8", "space_group": "P-1", "property": "electric field gradients and quadrupole couplings", "method": {"name": "r²SCAN+U+rVV10 (U = 3 eV on Cu)", "program": "dft", "known_error": "In our tests on 74 crystals, none a known magnet or with a U, 83 quadrupole couplings lay typically 10% from the measured ones, but small ones can be far off, and in four salts with nearly degenerate d orbitals Fe's Mössbauer splittings were mostly 1.6 to 3 times too large."}, "notes": ["The gradients are for atoms at rest. Vzz is the tensor's principal value of largest size. A coupling is the size of eQVzz/h, for the isotope's tabulated quadrupole moment Q (Stone, IAEA, INDC(NDS)-0833, 2021). A site's number counts its element's sites in the structure's order. The gradients are calculated with harder PAW data than usual, which can change the gradients at elements other than Re by about a tenth.", "Spin–orbit coupling is left out, which can move the gradients at and beside Re. In our tests it moved some heavy elements' by next to nothing, and Bi's in Bi₂Se₃ by over half.", "The gradients are those of the magnetic state, whose order, uneven filling of the orbitals or slight distortion can give a site a gradient or an asymmetry that the structure's symmetry forbids. Where it makes a site's atoms differ, the largest is given. An NQR line leaves out the hyperfine field of that order, which would split it.", "Our tests had no ²H, and no ¹⁴N in a molecule. Where water or a CH₃, NH₃ or NH₄ group turns, a measured coupling is an average, and can be far smaller.", "The remaining notes are on the crystal's structure and ground state.", "In our tests on ten oxides and oxychlorides of divalent Cu, the gap in r²SCAN with a U missed measured ones by 0.4 eV on average, and was from 1.0 too narrow to 0.4 too wide.", "r²SCAN+U+rVV10 can choose the wrong magnetic order, or give one to a crystal that really has none."], "caution": "The crystal's structure or ground state is in some doubt; see the notes after the results.", "structure": {"cell": {"a": 6.455, "b": 6.686, "c": 7.318, "alpha": 67.25, "beta": 80.09, "gamma": 70.66}, "sites": [["Cu", "1a", 0, 0, 0], ["Re", "2i", 0.4089, 0.648, 0.7176], ["O", "2i", 0.2262, 0.8438, 0.5417], ["O", "2i", 0.3081, 0.6903, 0.9395], ["O", "2i", 0.3342, 0.3108, 0.3481], ["O", "2i", 0.4185, 0.3779, 0.7351], ["N", "2i", 0.0293, 0.228, 0.7248], ["N", "2i", 0.226, 0.0748, 0.103], ["H", "2i", 0.0016, 0.1796, 0.6175], ["H", "2i", 0.0874, 0.6217, 0.2853], ["H", "2i", 0.171, 0.1339, 0.2168], ["H", "2i", 0.177, 0.2612, 0.6885], ["H", "2i", 0.2962, 0.1877, 0.9956], ["H", "2i", 0.3473, 0.9272, 0.1598]], "relaxed_in": "r²SCAN+U+rVV10 (U = 3 eV on Cu)", "starting_structure": "a calculated one from the Open Quantum Materials Database"}, "values": {"sites": {"Cu": {"Vzz_1e21_V_per_m2": -9.05, "asymmetry": 0.04, "isotope": "63Cu", "quadrupole_coupling_size_MHz": 48.2, "highest_NQR_line_MHz": 24.1}, "Re": {"Vzz_1e21_V_per_m2": 8.77, "asymmetry": 0.33, "Vzz_axis": "at 20° to its shortest bond (to O)", "isotope": "187Re", "quadrupole_coupling_size_MHz": 411, "highest_NQR_line_MHz": 121}, "O1": {"Vzz_1e21_V_per_m2": 2.47, "asymmetry": 0.24, "isotope": "17O", "quadrupole_coupling_size_MHz": 1.53, "highest_NQR_line_MHz": 0.453}, "O2": {"Vzz_1e21_V_per_m2": 2.82, "asymmetry": 0.42, "isotope": "17O", "quadrupole_coupling_size_MHz": 1.74, "highest_NQR_line_MHz": 0.507}, "O3": {"Vzz_1e21_V_per_m2": 2.41, "asymmetry": 0.38, "isotope": "17O", "quadrupole_coupling_size_MHz": 1.49, "highest_NQR_line_MHz": 0.437}, "O4": {"Vzz_1e21_V_per_m2": 3.02, "asymmetry": 0.33, "isotope": "17O", "quadrupole_coupling_size_MHz": 1.87, "highest_NQR_line_MHz": 0.55}, "N1": {"Vzz_1e21_V_per_m2": -4.51, "asymmetry": 0.08, "isotope": "14N", "quadrupole_coupling_size_MHz": 2.23, "highest_NQR_line_MHz": 1.72}, "N2": {"Vzz_1e21_V_per_m2": -4.71, "asymmetry": 0.05, "isotope": "14N", "quadrupole_coupling_size_MHz": 2.33, "highest_NQR_line_MHz": 1.77}, "H1": {"Vzz_1e21_V_per_m2": 3.28, "asymmetry": 0.06, "isotope": "2H", "quadrupole_coupling_size_MHz": 0.227, "highest_NQR_line_MHz": 0.173}, "H2": {"Vzz_1e21_V_per_m2": 3.24, "asymmetry": 0.09, "isotope": "2H", "quadrupole_coupling_size_MHz": 0.224, "highest_NQR_line_MHz": 0.173}, "H3": {"Vzz_1e21_V_per_m2": 3.4, "asymmetry": 0.07, "isotope": "2H", "quadrupole_coupling_size_MHz": 0.235, "highest_NQR_line_MHz": 0.181}, "H4": {"Vzz_1e21_V_per_m2": 3.29, "asymmetry": 0.07, "isotope": "2H", "quadrupole_coupling_size_MHz": 0.228, "highest_NQR_line_MHz": 0.175}, "H5": {"Vzz_1e21_V_per_m2": 3.27, "asymmetry": 0.08, "isotope": "2H", "quadrupole_coupling_size_MHz": 0.226, "highest_NQR_line_MHz": 0.174}, "H6": {"Vzz_1e21_V_per_m2": 3.2, "asymmetry": 0.08, "isotope": "2H", "quadrupole_coupling_size_MHz": 0.221, "highest_NQR_line_MHz": 0.171}}}, "ground_state": {"method": "r²SCAN+U+rVV10", "program": "dft", "energy_above_hull_meV_per_atom": 8, "magnetic_order": "ferromagnetic", "kind_of_order_is_decided_in_this_method": false}, "notes_on_the_results": {"notes": ["By Löwdin's projections, Re's d orbitals hold 4.61 electrons, and dxy + dx²−y² − (dxz + dyz)/2 − dz² is +0.01, with z along the axis of Vzz. These counts move charge from anions to cations, so they compare only between sites with like neighbours, and to about 0.03 electron. A positive imbalance makes Vzz more positive, but uneven p orbitals, which aren't counted, often outweigh it.", "The remaining notes are on the crystal's structure and ground state.", "The lowest calculated mixture of competing phases rests on the fitted energy of Cu, with which that metal's compounds are usually off by 0.1 eV for each of its atoms, and seldom by over 0.3. Alloys and other metal-rich compounds of Cu are left out in r²SCAN+U+rVV10, and one of them might lower the mixture.", "The magnetic order is undecided, since the lowest states are too close to rank with confidence.", "The gap depends on the order: in r²SCAN+U+rVV10 and on the same k-points, another state, with opposed spins and no net moment, has a gap that is 0.13 eV wider.", "The electrons with a U may settle in several states, and this is the lowest that a search found in this cell."]}, "run_times": {"this_property": ["r²SCAN+U+rVV10 single point with electric field gradients (27 atoms, 180 k-points, spin-polarised, 800 eV cutoff): 2.1 min on 16 vCPUs (AMD EPYC).", "r²SCAN+U+rVV10 single point (27 atoms, 180 k-points, spin-polarised): 58 s on 16 vCPUs (Intel Xeon).", "Together these used 50 vCPU-minutes."]}}